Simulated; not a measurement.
{"formula": "Sn", "space_group": "Fd-3m", "property": "the optical frequencies, with the atoms that move in each", "method": {"name": "lattice dynamics at Γ, starting from the crystal as relaxed in r²SCAN", "program": "our DFT code", "run_in": "r²SCAN", "as_run": ["Our DFT code calculated the vibrations at Γ by perturbation theory in r²SCAN, for the relaxed crystal."], "in_general": "The harmonic frequencies at the zone centre of the primitive cell are calculated in the ground state's own method and magnetic order, for a metal or an insulator. They leave out the longitudinal shift, anharmonicity and the rest of the zone, so they can't show that a crystal is stable. Against 15 or more crystals' measurements, r²SCAN's and HSE06's highest frequency was typically 2 or 3% off, more if soft. Our DFT code gives the force constants, or VASP the forces on displaced atoms, from which our own scripts take them. The scripts impose the crystal's symmetry and the acoustic sum rule, and find the modes."}, "notes": ["Our DFT code calculated the vibrations at Γ by perturbation theory in r²SCAN, for the relaxed crystal."], "structure": {"origin_choice": 2, "cell": {"a": 6.566}, "sites": [["Sn", "8a", 0.125, 0.125, 0.125]], "relaxed_in": "r²SCAN", "starting_structure": "a measured one from the Crystallography Open Database"}, "values": {"lowest_optical_vibration_at_Γ_in_cm⁻¹": 188, "highest_vibration_at_Γ_without_the_longitudinal_shift_in_cm⁻¹": 188}, "notes_on_the_results": {"notes": ["Optical vibrations at Γ in cm⁻¹: 188 (×3).", "The root mean square of all the frequencies at Γ, with the three acoustic ones as zero, is 133 cm⁻¹."]}, "run_times": {"this_calculation": ["Our DFT code, r²SCAN DFPT Γ-point phonons with their ground state (2 atoms, 14×14×14 k-mesh): 14 s on 16 vCPUs (Intel Xeon)."]}}